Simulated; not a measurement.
{"formula": "ZnO", "space_group": "F-43m", "property": "point defect", "of": {"defect": "Al on Zn's site"}, "method": {"name": "r²SCAN supercell at one k-point, searched from several starting structures in PBEsol, relaxed in VASP, given its energies by single points in our DFT code, corrected for its size, and set against HSE06's band edges", "program": "VASP 6.6.1 for the supercells' structures, with our DFT code for their energies, our DFT code for the band edges and the permittivity, and pydefect 0.10.1 for the correction", "known_error": "Twenty donors' levels were 0.15 eV from measured ones on average, but the seven deeper than 0.1 eV were 0.4 off and the worst 1.4; formation energies were 0.5 eV off for Schottky and Frenkel pairs, nearly all in halides, and a like calculation of neutral oxygen vacancies was 0.8 eV off. All those tests but the oxygen vacancies' had VASP's energies for the supercells, and not our DFT code's. The cells weren't relaxed again in our DFT code, which would usually change the energies only slightly."}, "notes": ["Charges from +1 to −1 were calculated, in a supercell of 54 atoms whose images lie 9.7 Å apart. There, at one mean-value k-point, away from Γ, VASP relaxed seven defect structures with PBEsol, and then, with r²SCAN, the best at each charge that the defect held. A relaxation stops, often at its first step in the second functional, once it is predicted to gain under 4 meV more in the first or 8 meV in the second, and that gain is counted. One that runs out of steps may have up to 50 meV left. The size correction (after Kumagai and Oba) uses a static permittivity of 9.3.", "The remaining notes are on the crystal's structure and ground state.", "A real form can lie above another if it is made at high pressure or temperature. DFT can also misrank two forms, as r²SCAN puts rutile above anatase, and hcp Co above bcc.", "The gap of an oxide of Zn, Cd, In or tetravalent Sn in r²SCAN is often half the real one."], "caution": "Some of these results are doubtful; see the notes after them.", "values": {"host_band_gap_eV": 2.4, "stable_charges": [1, 0], "further_charges_may_be_stable": true, "transition_levels": [{"charges": "+1/0", "above_valence_band_eV": 2.37, "below_conduction_band_eV": 0.03, "kind": "shallow donor"}], "formation_energy_with_fermi_level_at_valence_band_top_eV": {"+1": -2.17, "0": 0.2}, "formation_energy_with_fermi_level_in_mid_gap_eV": -0.97, "growth_for_these_energies": {"favours_the_defect": "most", "chemical_potentials_from_elements_at_0_K_eV": {"Al": -3.63, "Zn": 0.0}, "in_equilibrium_with": ["elemental Zn", "solid ZnAl₂O₄ from the Materials Project"]}}, "measured": ["Measured on ZnO (P63mc): defect level below the conduction band 53 meV (for Al, donor, two-electron satellite photoluminescence).", "Measured on ZnO (P63mc): defect level below the conduction band 65 meV (for Al, donor, Zn site, tentative assignment, temperature-dependent Hall effect).", "Measured on ZnO (P63mc): defect level below the conduction band 52 meV (for Al, donor, Zn site).", "Measured on ZnO (P63mc): defect level below the conduction band 53 meV (for Al, donor, dilute limit)."], "structure": {"cell": {"a": 4.553}, "sites": [["Zn", "4a", 0, 0, 0], ["O", "4c", 0.25, 0.25, 0.25]], "relaxed_in": "r²SCAN", "starting_structure": "a calculated one from the Materials Project"}, "ground_state": {"method": "r²SCAN", "program": "our DFT code", "energy_above_hull_meV_per_atom": 9, "magnetic_order": "none"}, "notes_on_the_results": {"notes": ["Aligned by the mean electrostatic potential, HSE06's valence-band top lies 0.91 eV below r²SCAN's, and its conduction-band bottom 0.37 eV above r²SCAN's, whose gap is 1.13 eV with the supercell's settings. Unless it is said below, a deep level stays put while those edges move, so its depth changes by that edge's shift.", "The formation energies and levels are from single points in our DFT code with r²SCAN, at the same k-point, on the structures that VASP relaxed: the perfect cell's and the defect's at a charge of +1. The elements' energies are our DFT code's too, as the chemical potentials are. The structures, the spins, the orbitals that decide which states count and the band masses are VASP's. So are r²SCAN's own gap and band edges above.", "The level (+1/0) is shallow: no deeper state of its electron was found by a search that began in PBEsol, and a hydrogen-like model with a calculated band mass of 0.19 free-electron masses binds it by roughly 0.031 eV.", "At a charge of +1, it has 4 O at 1.79 Å, where Zn had 4 O at 1.97 Å.", "At a charge of −1 the extra electrons spread widely from each of the search's usual starting structures that settled in PBEsol, whose conduction band lies too low. So three distorted starting structures were relaxed again at a k-point where that band lies 0.97 eV higher. None gave a settled structure with those electrons localised in the gap. A DX centre isn't ruled out.", "O₂ is taken as no richer than at 1000 K and 1 bar, and all else is at 0 K. With the Fermi level less than 2.17 eV above the valence-band top its energy is below zero, so it would form until it had pushed the Fermi level back.", "Only the nearest neighbours are listed, so longer bonds may be left out. HSE06 often makes so wide a gap too narrow, by a few tenths of an eV or, in the widest, by over 2 eV, so levels may lie further from one edge or both than is given, and one just inside the true gap may be missed. The edges' error also passes into the formation energies of charged states, and of those with a shallow or localised carrier.", "The remaining notes are on the crystal's structure and ground state.", "The crystal lies 9 meV per atom above another structure of this formula, a measured one (COD 2300450) in space group P6_3mc."]}, "run_times": {"this_property": ["Our DFT code, r²SCAN single point, 3 runs: from 4 s (2 atoms, 7×7×7 k-mesh) to 22 s (54 atoms, 1 k-point) on 4 vCPUs, summing to 45 s.", "Our DFT code, HSE06 single point (2 atoms, 9×9×9 k-mesh): 6 s on 16 vCPUs (AMD EPYC).", "Our DFT code, r²SCAN single point with band energies (2 atoms, 9×9×9 k-mesh, bands at 4 k-points): 6 s on 4 vCPUs (Intel Xeon).", "Our DFT code, r²SCAN DFPT Γ-point phonons, permittivity and Born charges with their ground state (2 atoms, 10×10×10 k-mesh, further k-points of its own for the field's response): 13 s on 4 vCPUs (AMD EPYC).", "pydefect, finite-size charge corrections, 6 runs: 2 s each on 4 vCPUs (AMD EPYC), summing to 12 s.", "Its runs, timed or not, include those on the perfect crystal, and any on an element, but not those behind its hull of competing phases."]}}